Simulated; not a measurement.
{"formula": "Nb3Ru3Ir2", "space_group": "Pmmm", "property": "optical response and colour of a metal", "method": {"name": "r²SCAN", "program": "dft", "known_error": "In our tests on 21 metals, its reflectance near 633 nm missed the measured one by 4 percentage points in the median, but by 19 to 28 in copper, TiN and AuAl₂, and in an earlier test by 38 in VN."}, "notes": ["The spectrum is that of independent particles, without local fields or spin–orbit coupling. The free electrons' damping isn't calculated, but taken as 0.1 eV. The transitions between bands are smeared by 0.1 eV, and their lifetimes, which would smooth peaks and dips, are left out.", "A reflectance is a flat surface's at normal incidence, and the colour is that of its mirror reflection in daylight. They and ε are means over polarisations. The film is free-standing and has that mean ε, and the sunlight is AM1.5G. The sphere is far smaller than the wavelength, and a value for a range is a mean over photon energy. The dip is the lowest clear local minimum from 390 to 750 nm, and its place is only rough.", "The lowest plasmon is taken as the first energy at which ε₁ rises through zero with an ε₂ under 2, or under 5 if that zero is sharp. The strongest peak of energy loss can lie far higher. Over 8 eV ε₁ often grazes zero, so the plasmon can be many eV wide, and another zero could have counted. Its energy hasn't been tested against measurement."], "structure": {"cell": {"a": 3.786, "b": 3.948, "c": 8.191}, "sites": [["Nb", "1a", 0, 0, 0], ["Nb", "2r", 0, 0.5, 0.2767], ["Ru", "1c", 0, 0, 0.5], ["Ru", "1f", 0.5, 0.5, 0], ["Ru", "1h", 0.5, 0.5, 0.5], ["Ir", "2s", 0.5, 0, 0.2558]], "relaxed_in": "r²SCAN", "starting_structure": "a calculated one from the Alexandria database"}, "values": {"unscreened_plasma_energy_of_free_electrons_eV": 5.07, "least_unscreened_plasma_energy_over_polarisations_eV": 4.22, "polarisation_of_plasmon_and_onset": "along b", "lowest_plasmon_eV": 12.7, "interband_onset_eV": null, "reflectance_percent": {"450 nm": 63, "550 nm": 59, "633 nm": 59, "650 nm": 59}, "permittivity_at_633_nm": {"ε1": 5.9, "ε2": 34}, "dip_in_reflectance": {"wavelength_nm": 540, "reflectance_percent": 59}, "interband_ε2": {"0.5 eV": 101, "0.75 eV": 63, "1 eV": 49, "1.25 eV": 35, "1.5 eV": 34, "2 eV": 34, "3 eV": 30, "5 eV": 14}, "colour_CIELAB": {"L*": 81, "a*": 1, "b*": -3, "C*": 3}, "sunlight_absorbed_by_an_opaque_piece_percent": 36, "daylight_through_a_10_nm_film_percent": 12, "width_of_hyperbolic_range_eV": 0.0, "absorption_of_a_small_sphere_in_water_um2_per_um3": {"400 to 700 nm": 7.5, "700 to 1350 nm": 3.7}, "mean_interband_ε2_from_800_to_2500_nm": 53}, "ground_state": {"method": "r²SCAN", "program": "dft", "energy_above_hull_meV_per_atom": 41, "magnetic_order": "none"}, "notes_on_the_results": {"notes": ["The free electrons' plasma energy is 5.07 eV (5.4 along a, 5.5 along b and 4.2 along c). The plasmon is given for light polarised along b, where the crystal conducts best. That polarisation's ε₁ first rises through zero at 1.32 eV, but with an ε₂ of 28 that is too damped to count as a plasmon. The lowest zero that is sharp, or has little loss, is the plasmon at 12.70 eV.", "For light polarised along b, the ε₂ of the transitions between bands is already over 1 at 0.3 eV, the lowest energy that is looked at, so no onset is given. A clear window, in which it stays under 1 just above the plasmon, is looked for only where the plasmon lies under 5 eV.", "At 633 nm, depending on the polarisation, it reflects 54% along a, 61% along b and 64% along c, a contrast of 10 points.", "The absorption of a small sphere of it in water has no strong, clear peak between 0.5 and 5 eV, but rises to 32 μm² per μm³ by 5 eV. The sphere's plasmon needs ε₁ near −3.5 and a small ε₂.", "From 1.02 eV to 1.46 eV, ε₁ is negative for one polarisation and positive for another, and that is the widest of several such stretches. But to count as hyperbolic it has to be larger in size than ε₂ in both, and no such range is 0.05 eV wide. Within that stretch it comes nearest at 1.32 eV, where ε is −9.7 + 29i along a, 0.34 + 28i along b and 10 + 48i along c."]}, "run_times": {"this_property": ["r²SCAN single point with independent-particle optics (8 atoms, 486 k-points, 141 bands, k·p interpolation between the k-points): 2.1 min on 4 vCPUs (AMD EPYC)."]}}